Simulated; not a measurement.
{"formula": "Cs3Sc3NpSe8", "space_group": "R-3m", "property": "effective masses", "method": {"name": "r²SCAN+rVV10 without spin–orbit coupling or phonons, as the bare bands' conductivity masses, averaged over each edge's carriers at 300 K", "program": "The DFT code and BoltzTraP2 26.3.1"}, "notes": ["A carrier's mass is the harmonic mean over directions.", "The distance to the next band is the least at one k-point, among the states within 0.1 eV of the edge.", "The masses are averaged over magnetic domains.", "The moments are held in their order, which a real crystal may have lost at 300 K. Another order, even of nearly the same energy, can halve or double a heavy mass.", "Values are capped at 50 mₑ. A heavier mass is only rough, and the interpolation's noise can make it far too light.", "In reality an actinide's 5f bands are much changed by spin–orbit coupling and by correlation, which are left out, so the figures for any edge that is made of them are only a rough guide.", "The remaining notes are on the crystal's structure and ground state.", "A partly filled 5f shell has several states in r²SCAN, and a calculation can end in one that is up to 0.1 eV per atom above the lowest, with another gap and another ranking of the magnetic orders.", "The ground state's moments on neptunium are the spins alone, without the orbital moments that spin–orbit coupling brings. The real moments on neptunium, and their order, may be quite different, or they may vanish.", "r²SCAN puts the filled 5f levels of neptunium too high and the empty ones too low, so the real gap may be much wider than r²SCAN's.", "With spin–orbit coupling a gap in r²SCAN+rVV10 is usually too narrow, so it needn't be nearer the real one than the gap without.", "r²SCAN+rVV10 can choose the wrong magnetic order, or give one to a crystal that really has none."], "caution": "Some of these results are doubtful; see the notes after them.", "structure": {"cell": {"a": 7.997, "c": 25.132}, "sites": [["Cs", "9d", 0.5, 0, 0.5], ["Sc", "9e", 0.5, 0, 0], ["Np", "3a", 0, 0, 0], ["Se", "6c", 0, 0, 0.2747], ["Se", "18h", 0.1613, 0.8387, 0.6063]], "relaxed_in": "r²SCAN+rVV10", "starting_structure": "a calculated one from the Alexandria database"}, "values": {"electron_mass_mₑ": 4.3, "electron_masses_by_direction_mₑ": {"in the ab plane": 2.9, "along c": "over 50"}, "electron_density_of_states_mass_mₑ": 6.4, "effective_density_of_conduction_states_at_300_K_per_cm3": 4e+20, "distance_to_the_next_conduction_band_of_its_spin_eV": 0.02, "hole_mass_mₑ": 3.7, "hole_masses_by_direction_mₑ": {"in the ab plane": 2.6, "along c": 36}, "hole_density_of_states_mass_mₑ": 3.7, "effective_density_of_valence_states_at_300_K_per_cm3": 1.8e+20, "distance_to_the_next_valence_band_of_its_spin_eV": 0.03}, "ground_state": {"method": "r²SCAN+rVV10", "program": "dft", "energy_above_hull_meV_per_atom": 2, "magnetic_order": "antiferromagnetic", "kind_of_order_is_decided_in_this_method": false}, "notes_on_the_results": {"notes": ["Electrons: 2.85 mₑ in the ab plane and over 1900 along c, with a harmonic mean of 4.26. Their density-of-states mass, with all bands and valleys, is 6.38 mₑ. At the edge's own wavevector, the next band of its spin lies 0.09 eV higher. Among the states within 0.1 eV of the edge, that vertical distance falls to about 0.02 eV.", "The magnetic cell is twice as large as the crystal's primitive cell. That folds the bands, so the next band can be the same one, brought from another wavevector.", "The remaining notes are on the crystal's structure and ground state.", "The magnetic order is undecided, since the states that were compared may fill their orbitals differently.", "The ground state's band edges weren't searched for again with spin–orbit coupling, so its gap with that may be too wide."], "on_the_method": {"known_error": "We have no test on magnets or on bands as narrow as its electrons' and holes', whose masses depend strongly on the functional, and whose real carriers often hop as small polarons."}}, "run_times": {"this_property": ["r²SCAN+rVV10 single point with band energies, 7 runs (30 atoms, 50 k-points, spin-polarised): from 2.0 min (bands at 21 k-points) to 24 min (bands at 320 k-points) on 16 vCPUs, summing to 54 min.", "BoltzTraP2, band interpolation and Boltzmann transport (30 atoms, 26 bands, 456 irreducible k-points): 18 s on 4 vCPUs (Intel Xeon).", "Together these used 14 vCPU-hours."]}}